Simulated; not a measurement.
{"material": "amorphous Al₅₄Hf₄₆ oxynitride with 17% N", "nominal_atomic_percent": {"Al": 20.81, "Hf": 17.73, "N": 10.45, "O": 51.01}, "how_its_cells_were_made": "The learned potential PET-MAD-S 1.6 cooled 6 melts of about 97 atoms (starting temperature 3900 to 4400 K) at 86 to 97 K/ps, with its pressure corrected to DFT's, to 45% of their starting temperature, and then to 300 K in a few ps. VASP, in r²SCAN+rVV10 without spin, then relaxed each glass's atoms and volume at 0 K. Springs kept the hot anions from pairing. So fast a quench leaves more disorder than a real glass has, and the composition may really crystallise or unmix.", "cell": "Number 6 of 6. One cell's values scatter about the glass's.", "atoms_in_the_cell": {"Al": 20, "Hf": 17, "N": 10, "O": 49}, "structure": {"method": "A learned potential's quench, last relaxed in r²SCAN+rVV10 by our DFT code.", "cubic_cell_side_angstrom": 10.376, "positions_angstrom": {"Al": [[2.05, 3.87, 10.24], [10.03, 7.47, 6.19], [0.83, 9.54, 8.3], [2.09, 0.55, 10.33], [3.35, 0.12, 7.45], [0.72, 4.14, 2.78], [6.18, 1.52, 7.6], [10.22, 6.83, 3.1], [3.94, 3.34, 7.5], [3.37, 9.88, 4.48], [0.65, 9.82, 5.18], [6.55, 4.29, 8.97], [4.01, 7.45, 6.58], [7.94, 4.84, 3.84], [8.48, 1.83, 5.36], [8.78, 1.38, 8.56], [7.04, 7.19, 6.31], [1.36, 7.21, 0.03], [8.96, 7.46, 8.96], [9.0, 4.59, 6.58]], "Hf": [[4.23, 8.84, 1.27], [8.32, 9.31, 3.91], [6.18, 9.12, 9.0], [1.87, 5.47, 7.5], [6.0, 1.95, 3.62], [9.65, 4.26, 9.73], [2.99, 5.19, 4.5], [4.16, 5.98, 9.72], [9.59, 8.89, 0.88], [9.5, 1.71, 1.54], [6.48, 1.59, 0.34], [1.24, 2.3, 6.9], [5.93, 4.42, 5.72], [2.42, 1.57, 2.69], [5.43, 7.24, 3.72], [7.11, 6.87, 0.9], [4.87, 4.44, 1.96]], "N": [[7.43, 3.19, 4.53], [0.17, 8.23, 9.42], [9.98, 8.11, 4.48], [8.66, 2.46, 10.12], [7.88, 8.45, 10.07], [7.74, 5.56, 5.61], [5.99, 5.09, 0.18], [4.9, 6.23, 5.44], [2.48, 9.88, 8.93], [2.55, 3.94, 6.24]], "O": [[2.5, 3.57, 3.1], [6.66, 5.64, 2.8], [9.43, 5.06, 3.0], [8.16, 4.35, 8.15], [3.05, 7.42, 0.44], [2.94, 10.35, 1.43], [4.04, 8.7, 3.36], [2.29, 2.21, 0.53], [7.35, 0.46, 9.07], [7.48, 1.94, 2.06], [5.38, 4.8, 7.74], [3.31, 6.85, 8.11], [7.06, 0.52, 4.49], [2.37, 6.63, 5.86], [3.06, 1.88, 7.87], [6.09, 8.23, 2.05], [3.67, 9.16, 6.08], [0.58, 7.51, 1.59], [7.85, 1.69, 7.03], [1.22, 5.63, 9.63], [5.43, 10.24, 0.29], [10.29, 5.81, 6.88], [4.05, 1.07, 3.91], [1.25, 5.7, 3.56], [1.74, 10.21, 3.79], [5.8, 7.81, 7.43], [5.38, 7.64, 10.14], [6.93, 8.15, 4.83], [3.18, 4.29, 8.82], [8.85, 10.26, 2.19], [5.28, 2.58, 6.48], [3.31, 4.77, 0.78], [9.5, 0.37, 5.0], [4.03, 6.05, 2.87], [5.91, 2.62, 9.06], [10.34, 0.79, 8.08], [5.16, 0.12, 7.77], [5.08, 2.41, 1.7], [0.64, 8.81, 6.72], [8.73, 6.03, 10.06], [8.59, 7.64, 2.29], [4.92, 3.82, 4.03], [1.86, 0.59, 6.11], [8.52, 7.68, 7.25], [0.72, 3.51, 8.54], [9.82, 3.08, 6.03], [0.36, 2.32, 3.0], [0.33, 0.34, 0.58], [0.43, 3.92, 0.99]]}}, "density": {"method": "The volume that VASP's r²SCAN+rVV10 gave after the learned potential's quench.", "known_error": "It was 4% from the measured density (root mean square) in 45 oxide glasses and dense films.", "g_per_cm3": 6.69}, "thermal_conductivity": {"method": "Calculated by the harmonic theory of Allen and Feldman, in r²SCAN+rVV10 without spin, by our plane-wave PAW DFT code. That relaxed the cell's atoms again at its volume, to 0.003 eV/Å, and found its force constants by perturbation theory, at 500 eV and Γ. They were interpolated to 4×4×4 wavevectors, with the long-ranged forces of the Born charges. A mode's diffusivity sums its couplings to the others by the heat flux, and we gave that sum's delta function a Gaussian's standard deviation of 1.4 meV, which is four spacings of the lower half of the modes. The modes have Bose–Einstein statistics, and the structure is frozen at every temperature. Anharmonicity, the long free paths of sound waves, any electrons' heat and a film's interfaces are left out.", "known_error": "It usually reads low, and it failed its check on films. For about 55 bulk oxide glasses at room temperature, it gave a median 0.8 of the measured value, and 0.65 to 1.1 for eight in ten. About a quarter of those were measured as diffusivities, which we multiplied by our own heat capacities. For 19 oxide and nitride films the median was 0.8 too, but that range was 0.5 to 1.6, and it predicted the changes between one laboratory's films no better than assuming none. In–Zn and In–Ga–Zn oxides read 0.45 to 0.75, and no oxide of Hf or Zr could be checked. Other temperatures are nearly unchecked, and the cold values can be much lower still, as Si₃N₄'s was at 100 K.", "at_300_k_w_per_m_k": 0.864, "along_x_y_and_z_at_300_k_w_per_m_k": [0.895, 0.899, 0.798], "by_temperature_w_per_m_k": {"100 K": 0.346, "150 K": 0.523, "200 K": 0.669, "250 K": 0.781, "300 K": 0.864, "400 K": 0.972, "500 K": 1.03, "600 K": 1.07}}, "dielectric_response": {"method": "Perturbation theory in r²SCAN+rVV10 by our DFT code, on a shifted 2×2×2 mesh, with the ions' part from the harmonic modes at Γ. One soft mode can dominate that part in a cell.", "known_error": "These weren't themselves checked against measurements. In 356 oxide cells both constants were a median 2% above those of a method in VASP, whose static constant erred by about 25% against measured oxides. That one was 1.6 to 1.8 times too high for five of nine films with much La or Zr, and only 0.4 to 0.6 of the four highest measured constants, those of Nb₂O₅, SrTa₂O₆, LaLuO₃ and a bismuth borate.", "electronic_dielectric_constant": 3.98, "static_dielectric_constant": 13.7, "mean_born_charges_e": {"Al": 2.88, "Hf": 4.62, "N": -2.6, "O": -2.25}}, "run_times": ["r²SCAN+rVV10 relaxation, perturbation theory with a field and Allen–Feldman sums in our DFT code (96 atoms): 503 s on 16 vCPUs (AMD EPYC)."]}